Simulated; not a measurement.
{"formula": "Ca3MgNi", "space_group": "C2/m", "property": "orbital make-up of the electronic states", "method": {"name": "r²SCAN, with Löwdin's projections of the states", "program": "our DFT code", "known_error": "In our tests on 61 crystals, our DFT code and VASP agreed within 0.05 eV on a centre and 1 point on a share nine times in ten, but another choice of orbitals often changes a share by 10 to 60% of itself, and typically moves a centre by 0.1 eV, or by 0.3 for an early metal's d and 0.7 for a metal's p."}, "notes": ["Our DFT code projects the states on free atoms' orbitals, made orthogonal by Löwdin's method, and our own script averages over energy, so counts and shares are approximate.", "A shell's centre is the mean energy of the middle 80% of its filled states, over all its element's atoms, and its marks are the means around their 10% and 90% points. Its count includes its share of the bonds, so a formally empty shell has one too.", "Energies are from the Fermi level, and states are counted down to −12 eV. A shell may have gaps between its marks, so its centre is a mean and needn't be a level. Weight in a distant band can pull a mark far out, and the centre too.", "Densities of states are of both spins, and are converged to about 5%, except beside narrow peaks and in dips. Those at the Fermi level are averaged over about 0.1 eV, so beside a steep edge they take in its tail.", "The empty d shell of Ca is projected on for the shares, and not for the counts.", "The d shell of Ca is wide enough to take in part of the neighbours' states, so its weight at the Fermi level can be too high."], "caution": "Some of these results are doubtful; see the notes after them.", "values": {"filled_shells": {"Ni 3d": {"electrons_per_atom": 9.1, "centre_eV": -1.66, "lower_mark_eV": -2.6, "upper_mark_eV": -0.6}}, "states_at_the_fermi_level_per_eV_per_atom": 0.83, "mean_states_per_eV_per_atom_in_ranges_from_the_fermi_level": {"−1.5 to 0 eV": 1.02, "−0.3 to 0 eV": 0.84, "0 to 0.3 eV": 0.79, "0 to 1.5 eV": 0.91}, "shares_at_the_fermi_level_percent": {"Ca 3d": 44, "Ni 3d": 17, "the rest": 40}, "states_at_the_fermi_level_per_eV_per_atom_of_its_element": {"Ca 3d": 0.6, "Ni 3d": 0.69}}, "structure": {"cell": {"a": 16.916, "b": 3.959, "c": 11.199, "beta": 124.67}, "sites": [["Ca", "4i", 0.0896, 0, 0.4525], ["Ca", "4i", 0.3253, 0, 0.1913], ["Ca", "4i", 0.3544, 0, 0.771], ["Mg", "4i", 0.0647, 0, 0.9291], ["Ni", "4i", 0.2598, 0, 0.4583]], "relaxed_in": "r²SCAN", "starting_structure": "a calculated one from the Alexandria database"}, "ground_state": {"method": "r²SCAN", "program": "our DFT code", "energy_above_hull_meV_per_atom": 53, "magnetic_order": "antiferromagnetic"}, "notes_on_the_results": {"notes": ["Within 1.5 eV of the Fermi level the density of states, per eV and atom and averaged over about 0.1 eV, is highest (1.29) at −1.30 eV. Within 1.5 eV of the Fermi level it is lowest (0.74) at +0.20 eV.", "The rest of the states lies in shells that aren't named, such as most elements' outer s, or in no orbital, as between the atoms. At the Fermi level it is so large that the named shells are a poor description. Most metals' empty p shells aren't projected on, so their neighbours' counts and shares take in part of that weight.", "The remaining notes are on the crystal's structure and ground state.", "DFT often gives a metal weak moments that the real one lacks, so this one's may not be real."]}, "run_times": {"this_property": ["Our DFT code, r²SCAN single point with density of states, 2 runs (20 atoms, 243 k-points, 1,156-point k-mesh for the density of states, spin-polarised): 7.6 to 7.8 min each on 16 vCPUs (AMD EPYC).", "Of these, the runs added for the analysis of the shells (methods run: r²SCAN) used 2.1 vCPU-hours.", "Of these, the runs added for the analysis of the Fermi level (methods run: r²SCAN) used 2.0 vCPU-hours.", "A calculation may also rest on runs that weren't added for it."]}}